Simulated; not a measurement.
{"formula": "Y5Ir3", "space_group": "P4/ncc", "property": "shifts of the vibrations at Γ with pressure", "method": {"name": "harmonic modes at Γ, from force constants by perturbation theory in r²SCAN, in cells with 2% less and more volume, with the shape and atoms relaxed", "program": "The DFT code, with our own scripts for the modes and their slopes", "known_error": "In our only test on a metal, Sb, the slope was nearly twice the measured one, while in 14 insulators without moments, half of 62 measured slopes, all under 10 cm⁻¹ per GPa, were met within 0.4."}, "notes": ["A Grüneisen parameter is −d ln ν/d ln V, and a slope is that times the frequency over the bulk modulus, both at zero pressure and 0 K.", "Under 50 cm⁻¹ neither a Grüneisen parameter nor a slope counts as a value, since a small error in the forces can change them much.", "In our tests, two codes' Grüneisen parameters differed by up to 0.15 for lines above 170 cm⁻¹, and mostly by up to 0.4 for those from 90 to 150, and none under 90 was compared. For a line near 90 cm⁻¹ that pressure softens fast, they were −5.9 and −4.4.", "In our tests on 20 non-magnetic metals in r²SCAN, 1.5 times the k-points along each axis changed the highest line's Grüneisen parameter by 3% or less in 18, and by 10 and 14% in the other two.", "The k-points can move a metal's low modes far: in our tests a denser mesh raised one by half in one metal, and made a large imaginary one real in another.", "The values leave out spin–orbit coupling."], "caution": "Some of these results are doubtful; see the notes after them.", "structure": {"origin_choice": 2, "cell": {"a": 10.877, "c": 6.393}, "sites": [["Y", "4b", 0.75, 0.25, 0], ["Y", "16g", 0.0421, 0.1613, 0.1141], ["Ir", "4c", 0.25, 0.25, 0.3665], ["Ir", "8f", 0.0968, 0.9032, 0.25]], "relaxed_in": "r²SCAN", "starting_structure": "a calculated one from the Materials Project"}, "values": {"highest_mode_slope_cm-1_per_GPa": 2.8, "highest_mode_gruneisen_parameter": 1.08, "least_gruneisen_parameter_of_modes_from_50_cm-1": 0.5, "modes": [{"frequency_cm-1": 43, "symmetry": "Eg", "allowed_in": "Raman", "gruneisen_parameter": null, "slope_cm-1_per_GPa": null, "kinetic_energy_and_motion": "Ir 77%, Y 23%"}, {"frequency_cm-1": 49, "symmetry": "B1u", "allowed_in": "neither Raman nor infrared", "gruneisen_parameter": null, "slope_cm-1_per_GPa": null, "kinetic_energy_and_motion": "Ir 96%"}, {"frequency_cm-1": 50, "symmetry": "B1g", "allowed_in": "Raman", "gruneisen_parameter": null, "slope_cm-1_per_GPa": null, "kinetic_energy_and_motion": "Ir 78%, Y 22%"}, {"frequency_cm-1": 51, "symmetry": "A1g", "allowed_in": "Raman", "gruneisen_parameter": 1.1, "slope_cm-1_per_GPa": 0.6, "kinetic_energy_and_motion": "Ir 73%, Y 27%"}, {"frequency_cm-1": 57, "symmetry": "A2g", "allowed_in": "neither Raman nor infrared", "gruneisen_parameter": 3.2, "slope_cm-1_per_GPa": 2.1, "kinetic_energy_and_motion": "Ir 89%"}, {"frequency_cm-1": 58, "symmetry": "Eu", "allowed_in": "infrared", "gruneisen_parameter": 1.3, "slope_cm-1_per_GPa": 0.8, "kinetic_energy_and_motion": "Ir 67%, Y 33%"}, {"frequency_cm-1": 58, "symmetry": "Eg", "allowed_in": "Raman", "gruneisen_parameter": 1.7, "slope_cm-1_per_GPa": 1.1, "kinetic_energy_and_motion": "Ir 71%, Y 29%"}, {"frequency_cm-1": 60, "symmetry": "A1u", "allowed_in": "neither Raman nor infrared", "gruneisen_parameter": 1.8, "slope_cm-1_per_GPa": 1.2, "kinetic_energy_and_motion": "Y 61%, Ir 39%"}, {"frequency_cm-1": 62, "symmetry": "A2u", "allowed_in": "infrared", "gruneisen_parameter": 2.4, "slope_cm-1_per_GPa": 1.7, "kinetic_energy_and_motion": "Ir 78%, Y 22%"}, {"frequency_cm-1": 67, "symmetry": "Eu", "allowed_in": "infrared", "gruneisen_parameter": 2.5, "slope_cm-1_per_GPa": 1.9, "kinetic_energy_and_motion": "Ir 62%, Y 38%"}, {"frequency_cm-1": 71, "symmetry": "A2g", "allowed_in": "neither Raman nor infrared", "gruneisen_parameter": 0.7, "slope_cm-1_per_GPa": 0.6, "kinetic_energy_and_motion": "Ir 60%, Y 40%"}, {"frequency_cm-1": 71, "symmetry": "B1g", "allowed_in": "Raman", "gruneisen_parameter": 1.2, "slope_cm-1_per_GPa": 0.9, "kinetic_energy_and_motion": "Ir 73%, Y 27%"}, {"frequency_cm-1": 72, "symmetry": "Eu", "allowed_in": "infrared", "gruneisen_parameter": 0.9, "slope_cm-1_per_GPa": 0.7, "kinetic_energy_and_motion": "Ir 85%, Y 15%"}, {"frequency_cm-1": 77, "symmetry": "A2u", "allowed_in": "infrared", "gruneisen_parameter": 2.7, "slope_cm-1_per_GPa": 2.3, "kinetic_energy_and_motion": "Ir 80%, Y 20%"}, {"frequency_cm-1": 80, "symmetry": "Eg", "allowed_in": "Raman", "gruneisen_parameter": 0.9, "slope_cm-1_per_GPa": 0.8, "kinetic_energy_and_motion": "Ir 55%, Y 45%"}, {"frequency_cm-1": 81, "symmetry": "A1u", "allowed_in": "neither Raman nor infrared", "gruneisen_parameter": 2.2, "slope_cm-1_per_GPa": 2.0, "kinetic_energy_and_motion": "Ir 88%"}, {"frequency_cm-1": 84, "symmetry": "A2g", "allowed_in": "neither Raman nor infrared", "gruneisen_parameter": 2.0, "slope_cm-1_per_GPa": 1.9, "kinetic_energy_and_motion": "Y 61%, Ir 39%"}, {"frequency_cm-1": 86, "symmetry": "B1u", "allowed_in": "neither Raman nor infrared", "gruneisen_parameter": 0.9, "slope_cm-1_per_GPa": 0.9, "kinetic_energy_and_motion": "Ir 64%, Y 36%"}, {"frequency_cm-1": 90, "symmetry": "B2g", "allowed_in": "Raman", "gruneisen_parameter": 0.9, "slope_cm-1_per_GPa": 0.9, "kinetic_energy_and_motion": "Ir 96%"}, {"frequency_cm-1": 91, "symmetry": "Eg", "allowed_in": "Raman", "gruneisen_parameter": 1.3, "slope_cm-1_per_GPa": 1.3, "kinetic_energy_and_motion": "Ir 53%, Y 47%"}, {"frequency_cm-1": 91, "symmetry": "Eg", "allowed_in": "Raman", "gruneisen_parameter": 1.3, "slope_cm-1_per_GPa": 1.4, "kinetic_energy_and_motion": "Ir 56%, Y 44%"}, {"frequency_cm-1": 93, "symmetry": "A1u", "allowed_in": "neither Raman nor infrared", "gruneisen_parameter": 2.5, "slope_cm-1_per_GPa": 2.7, "kinetic_energy_and_motion": "Ir 62%, Y 38%"}, {"frequency_cm-1": 95, "symmetry": "A2u", "allowed_in": "infrared", "gruneisen_parameter": 2.0, "slope_cm-1_per_GPa": 2.2, "kinetic_energy_and_motion": "Y 86%"}, {"frequency_cm-1": 96, "symmetry": "Eu", "allowed_in": "infrared", "gruneisen_parameter": 1.8, "slope_cm-1_per_GPa": 1.9, "kinetic_energy_and_motion": "Y 90%"}, {"frequency_cm-1": 98, "symmetry": "A1g", "allowed_in": "Raman", "gruneisen_parameter": 1.1, "slope_cm-1_per_GPa": 1.2, "kinetic_energy_and_motion": "Y 57%, Ir 43%"}, {"frequency_cm-1": 98, "symmetry": "B1u", "allowed_in": "neither Raman nor infrared", "gruneisen_parameter": 1.6, "slope_cm-1_per_GPa": 1.8, "kinetic_energy_and_motion": "Y 96%"}, {"frequency_cm-1": 100, "symmetry": "B2u", "allowed_in": "neither Raman nor infrared", "gruneisen_parameter": 1.4, "slope_cm-1_per_GPa": 1.6, "kinetic_energy_and_motion": "Ir 94%"}, {"frequency_cm-1": 101, "symmetry": "B1g", "allowed_in": "Raman", "gruneisen_parameter": 1.1, "slope_cm-1_per_GPa": 1.2, "kinetic_energy_and_motion": "Y 99%"}, {"frequency_cm-1": 107, "symmetry": "Eg", "allowed_in": "Raman", "gruneisen_parameter": 1.2, "slope_cm-1_per_GPa": 1.5, "kinetic_energy_and_motion": "Y 73%, Ir 27%"}, {"frequency_cm-1": 107, "symmetry": "Eu", "allowed_in": "infrared", "gruneisen_parameter": 1.3, "slope_cm-1_per_GPa": 1.6, "kinetic_energy_and_motion": "Ir 53%, Y 47%"}, {"frequency_cm-1": 109, "symmetry": "Eg", "allowed_in": "Raman", "gruneisen_parameter": 1.4, "slope_cm-1_per_GPa": 1.7, "kinetic_energy_and_motion": "Ir 63%, Y 37%"}, {"frequency_cm-1": 110, "symmetry": "A2u", "allowed_in": "infrared", "gruneisen_parameter": 1.7, "slope_cm-1_per_GPa": 2.1, "kinetic_energy_and_motion": "Y 79%, Ir 21%"}, {"frequency_cm-1": 110, "symmetry": "A2g", "allowed_in": "neither Raman nor infrared", "gruneisen_parameter": 0.5, "slope_cm-1_per_GPa": 0.6, "kinetic_energy_and_motion": "Ir 94%"}, {"frequency_cm-1": 111, "symmetry": "A1g", "allowed_in": "Raman", "gruneisen_parameter": 1.0, "slope_cm-1_per_GPa": 1.3, "kinetic_energy_and_motion": "Ir 59%, Y 41%"}, {"frequency_cm-1": 113, "symmetry": "Eu", "allowed_in": "infrared", "gruneisen_parameter": 1.8, "slope_cm-1_per_GPa": 2.4, "kinetic_energy_and_motion": "Ir 68%, Y 32%"}, {"frequency_cm-1": 116, "symmetry": "Eg", "allowed_in": "Raman", "gruneisen_parameter": 1.5, "slope_cm-1_per_GPa": 1.9, "kinetic_energy_and_motion": "Ir 54%, Y 46%"}, {"frequency_cm-1": 117, "symmetry": "A1g", "allowed_in": "Raman", "gruneisen_parameter": 2.6, "slope_cm-1_per_GPa": 3.4, "kinetic_energy_and_motion": "Y 76%, Ir 24%"}, {"frequency_cm-1": 118, "symmetry": "Eu", "allowed_in": "infrared", "gruneisen_parameter": 1.2, "slope_cm-1_per_GPa": 1.6, "kinetic_energy_and_motion": "Y 53%, Ir 47%"}, {"frequency_cm-1": 123, "symmetry": "B1g", "allowed_in": "Raman", "gruneisen_parameter": 1.0, "slope_cm-1_per_GPa": 1.4, "kinetic_energy_and_motion": "Y 70%, Ir 30%"}, {"frequency_cm-1": 125, "symmetry": "B1u", "allowed_in": "neither Raman nor infrared", "gruneisen_parameter": 1.7, "slope_cm-1_per_GPa": 2.4, "kinetic_energy_and_motion": "Y 73%, Ir 27%"}, {"frequency_cm-1": 126, "symmetry": "A2u", "allowed_in": "infrared", "gruneisen_parameter": 1.1, "slope_cm-1_per_GPa": 1.5, "kinetic_energy_and_motion": "Y 54%, Ir 46%"}, {"frequency_cm-1": 127, "symmetry": "Eu", "allowed_in": "infrared", "gruneisen_parameter": 1.7, "slope_cm-1_per_GPa": 2.5, "kinetic_energy_and_motion": "Y 83%, Ir 17%"}, {"frequency_cm-1": 128, "symmetry": "B2u", "allowed_in": "neither Raman nor infrared", "gruneisen_parameter": 1.0, "slope_cm-1_per_GPa": 1.5, "kinetic_energy_and_motion": "Y 100%"}, {"frequency_cm-1": 132, "symmetry": "Eg", "allowed_in": "Raman", "gruneisen_parameter": 1.6, "slope_cm-1_per_GPa": 2.4, "kinetic_energy_and_motion": "Y 80%, Ir 20%"}, {"frequency_cm-1": 135, "symmetry": "B2g", "allowed_in": "Raman", "gruneisen_parameter": 1.4, "slope_cm-1_per_GPa": 2.1, "kinetic_energy_and_motion": "Y 99%"}, {"frequency_cm-1": 139, "symmetry": "Eu", "allowed_in": "infrared", "gruneisen_parameter": 1.8, "slope_cm-1_per_GPa": 2.8, "kinetic_energy_and_motion": "Y 74%, Ir 26%"}, {"frequency_cm-1": 140, "symmetry": "B2u", "allowed_in": "neither Raman nor infrared", "gruneisen_parameter": 1.5, "slope_cm-1_per_GPa": 2.3, "kinetic_energy_and_motion": "Y 96%"}, {"frequency_cm-1": 140, "symmetry": "B1g", "allowed_in": "Raman", "gruneisen_parameter": 1.5, "slope_cm-1_per_GPa": 2.4, "kinetic_energy_and_motion": "Y 98%"}, {"frequency_cm-1": 141, "symmetry": "B2g", "allowed_in": "Raman", "gruneisen_parameter": 1.6, "slope_cm-1_per_GPa": 2.5, "kinetic_energy_and_motion": "Y 100%"}, {"frequency_cm-1": 144, "symmetry": "Eg", "allowed_in": "Raman", "gruneisen_parameter": 1.2, "slope_cm-1_per_GPa": 2.0, "kinetic_energy_and_motion": "Y 97%"}, {"frequency_cm-1": 147, "symmetry": "B1g", "allowed_in": "Raman", "gruneisen_parameter": 1.3, "slope_cm-1_per_GPa": 2.2, "kinetic_energy_and_motion": "Y 84%, Ir 16%"}, {"frequency_cm-1": 149, "symmetry": "Eg", "allowed_in": "Raman", "gruneisen_parameter": 1.9, "slope_cm-1_per_GPa": 3.3, "kinetic_energy_and_motion": "Y 89%"}, {"frequency_cm-1": 153, "symmetry": "B1u", "allowed_in": "neither Raman nor infrared", "gruneisen_parameter": 1.5, "slope_cm-1_per_GPa": 2.6, "kinetic_energy_and_motion": "Y 91%"}, {"frequency_cm-1": 153, "symmetry": "Eu", "allowed_in": "infrared", "gruneisen_parameter": 1.5, "slope_cm-1_per_GPa": 2.6, "kinetic_energy_and_motion": "Y 97%"}, {"frequency_cm-1": 155, "symmetry": "A2g", "allowed_in": "neither Raman nor infrared", "gruneisen_parameter": 1.4, "slope_cm-1_per_GPa": 2.5, "kinetic_energy_and_motion": "Y 89%"}, {"frequency_cm-1": 158, "symmetry": "B2g", "allowed_in": "Raman", "gruneisen_parameter": 1.4, "slope_cm-1_per_GPa": 2.5, "kinetic_energy_and_motion": "Y 99%"}, {"frequency_cm-1": 161, "symmetry": "B2u", "allowed_in": "neither Raman nor infrared", "gruneisen_parameter": 1.5, "slope_cm-1_per_GPa": 2.7, "kinetic_energy_and_motion": "Y 97%"}, {"frequency_cm-1": 171, "symmetry": "Eu", "allowed_in": "infrared", "gruneisen_parameter": 1.42, "slope_cm-1_per_GPa": 2.7, "kinetic_energy_and_motion": "Y 95%"}, {"frequency_cm-1": 171, "symmetry": "A2g", "allowed_in": "neither Raman nor infrared", "gruneisen_parameter": 1.62, "slope_cm-1_per_GPa": 3.1, "kinetic_energy_and_motion": "Y 94%"}, {"frequency_cm-1": 172, "symmetry": "Eg", "allowed_in": "Raman", "gruneisen_parameter": 1.22, "slope_cm-1_per_GPa": 2.4, "kinetic_energy_and_motion": "Y 96%"}, {"frequency_cm-1": 174, "symmetry": "A1u", "allowed_in": "neither Raman nor infrared", "gruneisen_parameter": 1.53, "slope_cm-1_per_GPa": 3.0, "kinetic_energy_and_motion": "Y 91%"}, {"frequency_cm-1": 182, "symmetry": "A1u", "allowed_in": "neither Raman nor infrared", "gruneisen_parameter": 1.37, "slope_cm-1_per_GPa": 2.8, "kinetic_energy_and_motion": "Y 99%"}, {"frequency_cm-1": 185, "symmetry": "A2u", "allowed_in": "infrared", "gruneisen_parameter": 1.11, "slope_cm-1_per_GPa": 2.3, "kinetic_energy_and_motion": "Y 97%"}, {"frequency_cm-1": 188, "symmetry": "Eg", "allowed_in": "Raman", "gruneisen_parameter": 1.18, "slope_cm-1_per_GPa": 2.5, "kinetic_energy_and_motion": "Y 94%"}, {"frequency_cm-1": 193, "symmetry": "Eu", "allowed_in": "infrared", "gruneisen_parameter": 1.18, "slope_cm-1_per_GPa": 2.6, "kinetic_energy_and_motion": "Y 98%"}, {"frequency_cm-1": 202, "symmetry": "A1g", "allowed_in": "Raman", "gruneisen_parameter": 1.08, "slope_cm-1_per_GPa": 2.5, "kinetic_energy_and_motion": "Y 100%"}, {"frequency_cm-1": 226, "symmetry": "A1u", "allowed_in": "neither Raman nor infrared", "gruneisen_parameter": 1.08, "slope_cm-1_per_GPa": 2.8, "kinetic_energy_and_motion": "Y 99%"}, {"frequency_cm-1": 229, "symmetry": "B2g", "allowed_in": "Raman", "gruneisen_parameter": 1.08, "slope_cm-1_per_GPa": 2.8, "kinetic_energy_and_motion": "Y 98%"}], "bulk_modulus_GPa": 88, "percent_change_of_axes_for_1_percent_of_volume": {"a": 0.29, "c": 0.43}}, "ground_state": {"method": "r²SCAN", "program": "dft", "energy_above_hull_meV_per_atom": 0, "magnetic_order": "none"}, "notes_on_the_results": {"notes": ["If it's really a metal, free electrons largely hide the infrared lines.", "A separate calculation of its harmonic spectrum, by frozen waves, found no imaginary mode at its own wavevectors.", "The remaining notes are on the crystal's structure and ground state.", "Learned potentials relaxed some other structures of this formula and put them higher, and DFT didn't calculate them, so one may still be lower."]}, "run_times": {"this_property": ["r²SCAN relaxation in a fixed cell, 5 runs (32 atoms, 128 k-points): from 37 s (1 step) to 2.1 min (4 steps) on 16 vCPUs (Intel Xeon), summing to 6.1 min.", "r²SCAN DFPT Γ-point phonons with their ground state, 2 runs (32 atoms, 128 k-points): 72 min to 2.7 h each on 16 vCPUs.", "r²SCAN DFPT Γ-point phonons with their ground state (32 atoms, 128 k-points): 97 min on 32 vCPUs (Intel Xeon).", "Together these used 115 vCPU-hours."]}}